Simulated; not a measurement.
{"formula": "In15SnO24", "space_group": "R-3", "property": "orbital make-up of the electronic states", "method": {"name": "r²SCAN, with Löwdin's projections of the states", "program": "our DFT code", "known_error": "In our tests on 61 crystals, our DFT code and VASP agreed within 0.05 eV on a centre and 1 point on a share nine times in ten, but another choice of orbitals often changes a share by 10 to 60% of itself, and typically moves a centre by 0.1 eV, or by 0.3 for an early metal's d and 0.7 for a metal's p."}, "notes": ["Our DFT code projects the states on free atoms' orbitals, made orthogonal by Löwdin's method, and our own script averages over energy, so counts and shares are approximate.", "A shell's centre is the mean energy of the middle 80% of its filled states, over all its element's atoms, and its marks are the means around their 10% and 90% points. Its count includes its share of the bonds, so a formally empty shell has one too.", "What a shell has below the lowest energy that is counted, as in the 2s bands of N, O and F, is left out, so its count can be short.", "Energies are from the Fermi level, and states are counted down to −12 eV, or −17 for In 5s and Sn 5s. A shell may have gaps between its marks, so its centre is a mean and needn't be a level. Weight in a distant band can pull a mark far out, and the centre too.", "Densities of states are of both spins, and are converged to about 5%, except beside narrow peaks and in dips. Those at the Fermi level are averaged over about 0.1 eV, so beside a steep edge they take in its tail.", "The rest of the states lies in shells that aren't named, such as most elements' outer s, or in no orbital, as between the atoms.", "These states are calculated without spin–orbit coupling, which would split In 5p and Sn 5p."], "structure": {"cell": {"a": 14.375, "c": 8.834}, "sites": [["In", "9d", 0.5, 0, 0.5], ["In", "18f", 0.0122, 0.2398, 0.5218], ["In", "18f", 0.0716, 0.8944, 0.1439], ["Sn", "3b", 0, 0, 0.5], ["O", "18f", 0.0009, 0.7297, 0.2379], ["O", "18f", 0.0105, 0.5277, 0.2531], ["O", "18f", 0.0635, 0.8987, 0.8921], ["O", "18f", 0.0701, 0.1468, 0.3836]], "relaxed_in": "r²SCAN", "starting_structure": "a calculated one from the Materials Project"}, "values": {"filled_shells": {"In 5s": {"electrons_per_atom": 0.6, "centre_eV": -7.55, "lower_mark_eV": -8.4, "upper_mark_eV": -4.9}, "In 5p": {"electrons_per_atom": 0.7, "centre_eV": -5.83, "lower_mark_eV": -7.3, "upper_mark_eV": -4.3}, "Sn 5s": {"electrons_per_atom": 0.7, "centre_eV": -9.26, "lower_mark_eV": -9.5, "upper_mark_eV": -6.0}, "Sn 5p": {"electrons_per_atom": 0.9, "centre_eV": -6.62, "lower_mark_eV": -8.0, "upper_mark_eV": -4.9}, "O 2p": {"electrons_per_atom": 4.9, "centre_eV": -5.15, "lower_mark_eV": -7.6, "upper_mark_eV": -3.5}}, "states_at_the_fermi_level_per_eV_per_atom": 0.032, "mean_states_per_eV_per_atom_in_ranges_from_the_fermi_level": {"−1.5 to 0 eV": 0.016, "−0.3 to 0 eV": 0.028, "0 to 0.3 eV": 0.042, "0 to 1.5 eV": 0.058}, "shares_at_the_fermi_level_percent": {"In 5s": 33, "O 2p": 25, "In 5p": 16, "Sn 5s": 3, "Sn 5p": 1, "the rest": 22}, "states_at_the_fermi_level_per_eV_per_atom_of_its_element": {"In 5s": 0.028, "In 5p": 0.014, "Sn 5s": 0.044, "Sn 5p": 0.007, "O 2p": 0.013}}, "ground_state": {"method": "r²SCAN", "program": "our DFT code", "energy_above_hull_meV_per_atom": 3, "magnetic_order": "none"}, "notes_on_the_results": {"notes": ["Within 1.5 eV of the Fermi level the density of states, per eV and atom and averaged over about 0.1 eV, is highest (0.09) at the upper end of that range. Within 1.5 eV of the Fermi level it is lowest (0.004) at the lower end of that range.", "The remaining notes are on the crystal's structure and ground state.", "The ground state's Fermi level lies about 1.7 eV above a gap of about 1.5 eV, with 1 electron between them for every 40 atoms."]}, "run_times": {"this_property": ["Our DFT code, r²SCAN single point with density of states (40 atoms, 5×5×5 k-mesh, 9×9×9 k-mesh for the density of states): 1.9 min on 16 vCPUs (AMD EPYC)."]}}